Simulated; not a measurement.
{"formula": "Y2Pd3AlSi4", "space_group": "P-4m2", "property": "Bader charges", "method": {"name": "r²SCAN, with Bader's analysis of the density", "program": "our DFT code", "known_error": "In our tests on over 100 crystals, our DFT code's and VASP's mean charges of an element differed by 0.01 e in the median, and by about 0.3 e at most, in perchlorates, where our DFT code's match a calculation with all the electrons."}, "notes": ["Sites are numbered by element in the order of the structure's list, and are given only where an element's atoms differ by 0.05 e or more.", "A Bader charge is not an oxidation state: in a salt it's usually smaller, and in an alloy it also counts how the atoms share the space.", "Our own script averages the atoms' charges, and gives any maximum of the density on a bond between two like atoms of a non-metal or metalloid to those atoms.", "Electrons between the atoms, as in an electride, count as an atom's unless the density has a maximum there."], "values": {"mean_charges_e": {"Y": 1.75, "Pd": -1.29, "Al": 1.82, "Si": -0.36}, "charges_of_unlike_sites_e": {"Pd1": -1.14, "Pd2": -1.37, "Si1": 0.4, "Si2": 0.4, "Si3": -1.11}, "mean_basin_volumes_Å3": {"Y": 15.1, "Pd": 21.0, "Al": 7.2, "Si": 17.7}}, "structure": {"cell": {"a": 3.979, "c": 10.816}, "sites": [["Y", "2g", 0, 0.5, 0.2476], ["Pd", "1a", 0, 0, 0], ["Pd", "2g", 0, 0.5, 0.6326], ["Al", "1b", 0.5, 0.5, 0], ["Si", "1c", 0.5, 0.5, 0.5], ["Si", "1d", 0, 0, 0.5], ["Si", "2g", 0, 0.5, 0.8545]], "relaxed_in": "r²SCAN", "starting_structure": "a calculated one from the Alexandria database"}, "ground_state": {"method": "r²SCAN", "program": "our DFT code", "energy_above_hull_meV_per_atom": 44, "magnetic_order": "none"}, "run_times": {"this_property": ["Our DFT code, r²SCAN single point with Bader charges (10 atoms, 486 k-points): 32 s on 4 vCPUs (AMD EPYC)."]}}